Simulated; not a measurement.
{"formula": "Bi4TeS5", "space_group": "C2/m", "property": "band gap", "method": {"name": "HSE06, without phonons or spin–orbit coupling, but for the values that name the coupling", "program": "dft", "known_error": "In our tests on 56 compounds of Tl, Pb or Bi, HSE06 without spin–orbit coupling missed the measured gap by 0.5 eV on average, and was usually too wide."}, "notes": ["The change that spin–orbit coupling makes to the gap is from HSE06 made self-consistent with it.", "The gap with the coupling is the one to compare with measurement.", "In our tests on 16 gaps under 4 eV, HSE06 with the coupling was 0.2 eV narrower than measured on average, and it can be 1 eV narrower in an ionic crystal.", "The remaining notes are on the crystal's structure and ground state.", "The ground state's two gaps alone don't show whether spin–orbit coupling has inverted the bands."], "caution": "Some of these results are doubtful; see the notes after them.", "values": {"band_gap_eV": 1.03, "gap_type": "direct", "valence_top_at": "Γ", "conduction_bottom_at": "Γ", "least_direct_gap_eV": 1.03, "band_gap_with_spin_orbit_eV": 0.31, "least_direct_gap_with_spin_orbit_eV": 0.31}, "structure": {"cell": {"a": 17.809, "b": 4.118, "c": 8.388, "beta": 105.87}, "sites": [["Bi", "4i", 0.186, 0, 0.1182], ["Bi", "4i", 0.4797, 0, 0.7108], ["Te", "2a", 0, 0, 0], ["S", "2c", 0, 0, 0.5], ["S", "4i", 0.338, 0, 0.1209], ["S", "4i", 0.3309, 0, 0.6523]], "relaxed_in": "r²SCAN+rVV10", "starting_structure": "a calculated one from the Alexandria database"}, "ground_state": {"method": "r²SCAN+rVV10", "program": "dft", "energy_above_hull_meV_per_atom": 134, "band_gap_eV": 0.83, "band_gap_with_spin_orbit_eV": 0.18, "magnetic_order": "none"}, "notes_on_the_results": {"notes": ["In so narrow a gap the coupling may have inverted the bands, which this calculation doesn't check."]}, "run_times": {"this_property": ["HSE06 single point with band energies, 3 runs (10 atoms): from 17 s (15 k-points, bands at 8 k-points) to 30 s (80 k-points, bands at 6 k-points) on 16 vCPUs (AMD EPYC), summing to 67 s.", "HSE06+SOC single point (10 atoms, 36 k-points): 84 s on 16 vCPUs (AMD EPYC).", "HSE06+SOC single point with band energies, 2 runs (10 atoms, 36 k-points, bands at 5 k-points): 3.1 to 4.0 min each on 32 vCPUs.", "Together these used 4.5 vCPU-hours."]}}